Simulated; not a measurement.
{"formula": "K3Ac3SnS8", "space_group": "R-3m", "property": "relaxed structure and formation energy", "method": {"name": "r²SCAN+rVV10", "program": "dft", "known_error": "On compounds with a large volume per atom in our tests, it missed measured formation enthalpies by 0.06 eV per atom and volumes by 1.7% on average."}, "notes": ["A learned potential took the relaxation's first steps, and DFT finished it. No distortion of lower symmetry was looked for, except any that an order of spins or orbitals brings, so the crystal may be unstable against one.", "The values with spin–orbit coupling rest on a further run, with no atom moved. All the others leave it out.", "The hull is built from a list of measured and predicted phases of these elements, in the same method. Most of those were relaxed by a learned potential and then loosely by DFT, which in a few left the potential's cell as it was.", "A label such as S1 counts that element's sites, in the structure's order.", "The formation energy is relative to bcc K, fcc Ac, grey Sn and orthorhombic S₈.", "Our list of phases has no other structure of this formula, so none was compared.", "Actinium has no stable isotope, so this crystal is radioactive.", "The gap in r²SCAN+rVV10 is typically 20 to 30% too narrow, by our tests."], "structure": {"cell": {"a": 8.555, "c": 22.156}, "sites": [["K", "9d", 0.5, 0, 0.5], ["Ac", "9e", 0.5, 0, 0], ["Sn", "3a", 0, 0, 0], ["S", "6c", 0, 0, 0.2603], ["S", "18h", 0.1472, 0.8528, 0.0669]], "relaxed_in": "r²SCAN+rVV10", "before_relaxation": {"source": "a calculated one from the Alexandria database", "space_group": "R-3m", "cell": {"a": 8.605, "c": 22.593}, "sites": [["K", "9d", 0.5, 0, 0.5], ["Ac", "9e", 0.5, 0, 0], ["Sn", "3a", 0, 0, 0], ["S", "6c", 0, 0, 0.2621], ["S", "18h", 0.1481, 0.8519, 0.0659]]}}, "values": {"formation_energy_eV_per_atom": -1.799, "energy_above_hull_meV_per_atom": 92, "cohesive_energy_eV_per_atom": 4.62, "band_gap_eV": 1.22, "gap_is_direct": true, "least_direct_gap_eV": 1.22, "density_g_per_cm3": 4.16, "volume_Å3_per_atom": 31.21, "magnetic_order": "none", "formation_energy_with_spin_orbit_eV_per_atom": -1.797, "band_gap_with_spin_orbit_eV": 1.16, "least_direct_gap_with_spin_orbit_eV": 1.16, "dimensions_of_bonding": 3, "is_polar": false, "nearest_neighbours_Å": {"Sn–S": 2.64, "Ac–S": 2.95, "K–S": 3.22}, "neighbours": {"K": "6 S (4 at 3.22 and 2 at 3.23 Å) [KS₆ octahedron, angles 72 to 108°]", "Ac": "6 S (2 at 2.95 and 4 at 3.01 Å) [AcS₆ octahedron, angles 75 to 105°]", "Sn": "6 S at 2.64 Å [SnS₆ octahedron]", "S1": "3 Ac at 2.95 Å and 3 K at 3.23 Å", "S2": "1 Sn at 2.64 Å, 2 Ac at 3.01 Å and 2 K at 3.22 Å"}, "lowest_mixture_of_other_formulas": [{"formula": "KAc5S8", "space_group": "I-4", "share_of_atoms": 0.56, "formation_energy_eV_per_atom": -2.478, "structure_is_from": "OQMD"}, {"formula": "K2SnS3", "space_group": "P-1", "share_of_atoms": 0.24, "formation_energy_eV_per_atom": -1.102, "structure_is_from": "the Materials Project"}, {"formula": "K6Sn2S7", "space_group": "P2_12_12_1", "share_of_atoms": 0.2, "formation_energy_eV_per_atom": -1.196, "structure_is_from": "the Materials Project"}], "energy_above_that_mixture_meV_per_atom": 92}, "notes_on_the_results": {"notes": ["Through its 6 S, Ac shares edges with 4 Ac and 2 Sn. Through its 6 S, Sn shares edges with 6 Ac. That count leaves out K.", "No moments survive from a start with parallel spins.", "The band gap is direct, at Γ. The valence bands are as high at the zone-boundary point k = (0, 0.5, 1), to within 0.01 eV. Here k is in the reciprocal axes of the conventional cell."]}, "run_times": {"relaxation_and_ground_state": ["The learned potential PET-MAD, first guess at the structure, which DFT may not use (15 atoms): 12 s on 4 vCPUs (AMD EPYC).", "r²SCAN+rVV10 single point, 3 runs (15 atoms): from 34 s (16 k-points) to 76 s (25 k-points, spin-polarised) on 4 vCPUs (Intel Xeon), summing to 2.5 min.", "r²SCAN+rVV10 relaxation (15 atoms, 25 k-points, 5 steps): 46 s on 16 vCPUs (Intel Xeon).", "r²SCAN+rVV10 single point with band energies (15 atoms, 25 k-points, bands at 35 k-points): 16 s on 16 vCPUs (Intel Xeon).", "r²SCAN+rVV10 single point with band energies, 2 runs (15 atoms, 25 k-points): 37 s (bands at 15 k-points) and 73 s (bands at 17 k-points) on 4 vCPUs (Intel Xeon).", "r²SCAN+rVV10+SOC single point with band energies (15 atoms, 16 k-points, bands at 9 k-points): 67 s on 16 vCPUs (Intel Xeon).", "Together these used 53 vCPU-minutes."]}}